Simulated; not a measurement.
{"formula": "NbPd2Cu2", "space_group": "C2/m", "property": "relaxed structure and formation energy", "method": {"name": "r²SCAN", "program": "dft", "known_error": "On alloys and other crystals with few anions or none in our tests, it missed measured formation enthalpies by 0.05 eV per atom and volumes by 1.5% on average. Its competing phases and elements may have used any of our builds. Put on one zero, their energies agreed within 0.13 meV per atom in nine of ten, but about one magnetic run in fifty ended in another state."}, "notes": ["A learned potential took the relaxation's first steps, and DFT finished it. No distortion of lower symmetry was looked for, except any that an order of spins or orbitals brings, so the crystal may be unstable against one.", "The hull is built from a list of measured and predicted phases of these elements, in the same method. Most of those were relaxed by a learned potential and then loosely by DFT, which in a few left the potential's cell as it was.", "In our tests the cohesive energies of 22 transition metals missed by 0.4 eV per atom on average, and a compound carries its elements' errors in proportion.", "The states at the Fermi level are averaged over about 0.1 eV.", "The formation energy is relative to bcc Nb, fcc Pd (ferromagnetic in r²SCAN, unlike the real metal; the moments lower that metal by about 10 meV per Pd atom) and fcc Cu.", "Our list of phases has no other structure of this formula, so none was compared."], "values": {"formation_energy_eV_per_atom": -0.224, "energy_above_hull_meV_per_atom": 38, "cohesive_energy_eV_per_atom": 4.71, "band_gap_eV": 0.0, "states_at_fermi_level_per_eV_per_atom": 0.33, "unenhanced_sommerfeld_coefficient_mJ_per_K2_per_mol_of_atoms": 0.77, "density_g_per_cm3": 10.22, "volume_Å3_per_atom": 14.07, "magnetic_order": "none", "dimensions_of_bonding": 3, "is_polar": false, "nearest_neighbours_Å": {"Cu–Cu": 2.63, "Nb–Pd": 2.66}, "neighbours": {"Nb": "6 Pd (4 at 2.66 and 2 at 2.78 Å) and 6 Cu (2 at 2.71 and 4 at 2.72 Å) [cuboctahedron]", "Pd": "3 Nb (2 at 2.66 and 1 at 2.78 Å), 6 Cu at 2.67 to 2.79 Å and 3 Pd (1 at 2.74 and 2 at 2.75 Å) [cuboctahedron]", "Cu": "3 Cu (2 at 2.63 and 1 at 2.76 Å), 6 Pd at 2.67 to 2.79 Å and 3 Nb (1 at 2.71 and 2 at 2.72 Å) [cuboctahedron]"}, "shortest_distances_of_other_pairs_Å": {"Nb–Nb": 3.74}, "lowest_mixture_of_other_formulas": [{"formula": "NbPd2", "space_group": "Immm", "share_of_atoms": 0.6, "formation_energy_eV_per_atom": -0.436, "structure_is_from": "the Materials Project"}, {"formula": "Cu", "share_of_atoms": 0.4}], "energy_above_that_mixture_meV_per_atom": 38}, "structure": {"cell": {"a": 8.621, "b": 3.739, "c": 6.089, "beta": 134.21}, "sites": [["Nb", "2a", 0, 0, 0], ["Pd", "4i", 0.4063, 0, 0.2034], ["Cu", "4i", 0.1984, 0, 0.5919]], "relaxed_in": "r²SCAN", "before_relaxation": {"source": "a calculated one from the Alexandria database", "space_group": "C2/m", "cell": {"a": 8.718, "b": 3.785, "c": 6.148, "beta": 134.21}, "sites": [["Nb", "2a", 0, 0, 0], ["Pd", "4i", 0.4058, 0, 0.2032], ["Cu", "4i", 0.1995, 0, 0.5929]]}}, "notes_on_the_results": {"notes": ["No lower state came from starting with parallel or opposed spins."]}, "run_times": {"relaxation_and_ground_state": ["The learned potential PET-MAD, first guess at the structure, which DFT may not use (5 atoms): 15 s on 4 vCPUs (AMD EPYC).", "r²SCAN single point, 8 runs (5 atoms): from 9 s (144 k-points, spin-polarised) to 23 s (1,296 k-points) on 4 vCPUs (AMD EPYC), summing to 1.7 min.", "r²SCAN single point, 4 runs (10 atoms, spin-polarised, light settings): from 9 s to 12 s (both of those: 240 k-points) on 16 vCPUs (AMD EPYC), summing to 43 s.", "r²SCAN relaxation (5 atoms, 560 k-points, 5 steps): 13 s on 16 vCPUs (AMD EPYC).", "r²SCAN single point with band energies (5 atoms, 672 k-points, bands at 807 k-points): 11 s on 16 vCPUs (AMD EPYC).", "Together these used 26 vCPU-minutes."]}}